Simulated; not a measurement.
{"formula": "CuFe2S3", "space_group": "Pnma", "property": "the elastic constants, and the bulk, shear and Young's moduli", "method": {"name": "small strains, starting from the crystal as relaxed in revPBE+D3", "program": "our DFT code", "run_in": "revPBE+D3", "as_run": ["Our DFT code strained the relaxed crystal, in revPBE+D3."], "in_general": "The cell is strained slightly along each independent direction, its atoms are relaxed, and the elastic constants are read from the stresses, in the ground state's own method and magnetic order. The moduli are Hill's means for a dense polycrystal at 0 K. They say how a perfect crystal gives at first, and nothing of when it yields or breaks. Our DFT code, VASP or ABINIT gives the forces and stresses, and our own scripts fit the constants to them. Outside our DFT code they also relax the atoms, and they correct VASP's stress for its cutoff.", "caveats": ["The ground state's runs didn't search the filling of the open d or f shell, so a state of lower energy, perhaps with a gap, may have been missed."]}, "notes": ["Our DFT code strained the relaxed crystal, in revPBE+D3."], "caution": "Some of these results are doubtful; see the notes after them.", "structure": {"cell": {"a": 5.987, "b": 10.051, "c": 6.239}, "sites": [["Cu", "4c", 0.2224, 0.25, 0.0621], ["Fe", "8d", 0.1324, 0.1005, 0.5506], ["S", "4c", 0.3451, 0.25, 0.4011], ["S", "8d", 0.2152, 0.5712, 0.3565]], "relaxed_in": "revPBE+D3", "starting_structure": "a measured one from the Crystallography Open Database"}, "values": {"bulk_modulus_in_GPa": null, "shear_modulus_in_GPa": null, "Young's_modulus_in_GPa": null}, "notes_on_the_results": {"notes": ["Stiffness: no reliable result. A strained cell lies 1.2 meV per atom higher than it would if its stress were linear in the strain, so the stresses give no reliable elastic constants. That can happen where a strain lets an open shell's orbitals or spins settle into another state, or where the crystal is near an instability.", "A linear fit to the stresses all the same gives, in GPa, C₁₁ = 163, C₁₂ = 74.9, C₁₃ = 79.9, C₂₂ = 131, C₂₃ = 97.8, C₃₃ = 130, C₄₄ = 26.8, C₅₅ = 52.1, C₆₆ = 14.3 (atoms relaxed under strains of about 2%, x along a and y in the plane of a and b). Hill's mean of those gives a bulk modulus of 103 GPa and a shear modulus of 26.8 GPa. These numbers may be far off, and don't count as results."], "on_the_method": {"caveats": ["D3's coefficients change steeply with this crystal's size, which may have given it a false cell, energy, modulus or magnetic order."]}}, "run_times": {"this_calculation": ["Our DFT code, revPBE+D3 relaxation in a fixed cell for the elastic constants, 5 runs (24 atoms, 540 k-points, spin-polarised): from 15 min (6 steps) to 97 min (15 steps) on 16 vCPUs, summing to 4.3 h.", "Our DFT code, revPBE+D3 relaxation in a fixed cell for the elastic constants (24 atoms, 540 k-points, spin-polarised, 26 steps): 71 min on 32 vCPUs (Intel Xeon).", "Our DFT code, revPBE+D3 relaxation in a fixed cell for the elastic constants, unconverged (24 atoms, 540 k-points, spin-polarised, 30 steps): 90 min on 32 vCPUs (Intel Xeon).", "Our DFT code, revPBE+D3 single point for the elastic constants, 2 runs (24 atoms, 540 k-points, spin-polarised): 2.8 to 45 min each on 16 vCPUs (AMD EPYC).", "Together these used 167 vCPU-hours."]}}